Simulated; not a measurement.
{"formula": "Ga2CrSbO8", "space_group": "Cmmm", "property": "lattice thermal conductivity", "of": {"temperature_K": 300}, "method": {"name": "the phonons' Boltzmann equation with three-phonon, four-phonon and isotope scattering but none by spins, and wave-like tunnelling between branches, on forces from r²SCAN+U", "program": "The DFT code, phono3py 4.13 and FourPhonon 1.3, with our own scripts for the force constants", "known_error": "In our test of r²SCAN near 300 K on 44 crystals that are bonded in three dimensions, it lay typically 13% above single crystals' measured values and 50% above polycrystals', and one in ten was off by a factor of 2. None of those was a metal or a magnet, or held hydrogen."}, "notes": ["The conductivity is a mean over directions, for the perfect lattice as it is at 0 K, whether or not that survives to this temperature.", "The force constants were fitted to the forces in 56 randomly displaced supercells, with Born charges found by perturbation theory with PBEsol+U, on the crystal as relaxed in that, with a U of 2.8 eV on Cr.", "The forces are those of the antiferromagnetic state that was calculated, at 0 K. Heat that the spins carry is left out, and so is their scattering of phonons. That scattering would lower the lattice's part, above all where the spins are disordered. In our test at 300 K, MnF₂, MnO and MnTe, and NiO and Fe₂O₃ with a U, came out at 0.7 to 1.4 times their measured conductivities, but Cr₂O₃ at 3.4 times.", "The strongest bonds set the cubic forces' share, which says little of a loosely held atom.", "The carriers' medians are weighted by the heat that each mode carries, and that of the free path needn't be the product of the other two. These medians follow whichever modes still carry the heat, so more scattering can raise them.", "Branches are counted from the lowest at each wavevector.", "The phonons' mesh has 686 wavevectors, and a listed mode's share of the heat is that of all its equivalent wavevectors together. The modes nearest Γ also stand for the longer waves that the mesh misses, so their shares, and those of the lowest frequencies, depend on the mesh.", "Tunnelling between branches is in the conductivity, and is left out of the shares of the heat and of the medians.", "The crystal is taken as perfectly ordered, and any mixing of its elements on one kind of site, as in a solid solution, would usually lower the conductivity, and greatly if their masses differ widely.", "An element's sites are numbered in the order in which the structure lists them.", "The heat capacity and the diffusivity too are the vibrations' alone.", "Wavevectors q are in the reciprocal axes of the conventional cell.", "The values leave out spin–orbit coupling.", "The remaining notes are on the crystal's structure and ground state.", "r²SCAN+U can choose the wrong magnetic order, or give one to a crystal that really has none."], "structure": {"cell": {"a": 6.294, "b": 6.465, "c": 5.997}, "sites": [["Ga", "4k", 0, 0, 0.2461], ["Cr", "2b", 0.5, 0, 0], ["Sb", "2c", 0.5, 0, 0.5], ["O", "4g", 0.2104, 0, 0], ["O", "4h", 0.1927, 0, 0.5], ["O", "8n", 0, 0.3068, 0.2389]], "relaxed_in": "r²SCAN+U (U = 1 eV on Cr)", "starting_structure": "a calculated one from the Alexandria database"}, "values": {"conductivity_W_per_m_K": 13, "conductivity_by_axis_W_per_m_K": {"a": 14, "b": 8.8, "c": 16}, "isotopically_pure_conductivity_W_per_m_K": 13, "conductivity_in_100_nm_grains_W_per_m_K": 8.6, "conductivity_by_axis_within_one_100_nm_grain_W_per_m_K": {"a": 9.7, "b": 5.9, "c": 10}, "frequency_below_which_heat_is_carried_in_100_nm_grains_cm-1": {"50%": 135, "90%": 272}, "percent_of_heat_by_the_lowest_three_branches_in_100_nm_grains": 55, "lattice_thermal_diffusivity_mm2_per_s": 4.3, "isochoric_heat_capacity_MJ_per_m3_K": 2.97, "heat_carriers": {"median_free_path_nm": 26, "median_speed_km_per_s": 3.9, "median_lifetime_ps": 5.3, "percent_of_heat_capacity_that_carries_half_the_heat": 1.4}, "frequency_below_which_heat_is_carried_cm-1": {"50%": 97, "90%": 240}, "percent_of_heat_by_frequency_cm-1": {"0 to 50": 18, "50 to 100": 33, "100 to 150": 19, "150 to 200": 14, "200 to 250": 7, "250 to 300": 4, "over 300": 5}, "percent_of_heat_by_branch": {"1": 26, "2": 22, "3": 20, "4": 4, "5": 6, "6": 3, "7 to 36": 19}, "modes_that_carry_the_most_heat": [{"branch": 2, "at": "q = (0, 1/7, 0)", "equivalent_wavevectors": 2, "frequency_cm-1": 33, "speed_km_per_s": 4.2, "lifetime_ps": 130, "percent_of_heat": 3.4}, {"branch": 3, "at": "q = (0, 0, 1/7)", "equivalent_wavevectors": 2, "frequency_cm-1": 69, "speed_km_per_s": 8.5, "lifetime_ps": 27, "percent_of_heat": 3.0}, {"branch": 1, "at": "q = (0, 0, 1/7)", "equivalent_wavevectors": 2, "frequency_cm-1": 34, "speed_km_per_s": 4.2, "lifetime_ps": 110, "percent_of_heat": 3.0}, {"branch": 1, "at": "q = (1/7, 0, 1/7)", "equivalent_wavevectors": 4, "frequency_cm-1": 40, "speed_km_per_s": 3.9, "lifetime_ps": 69, "percent_of_heat": 2.7}, {"branch": 3, "at": "q = (0, 1/7, 1/7)", "equivalent_wavevectors": 4, "frequency_cm-1": 88, "speed_km_per_s": 7.7, "lifetime_ps": 16, "percent_of_heat": 2.4}, {"branch": 3, "at": "q = (1/7, 1/7, 0)", "equivalent_wavevectors": 4, "frequency_cm-1": 76, "speed_km_per_s": 8.1, "lifetime_ps": 13, "percent_of_heat": 2.2}, {"branch": 3, "at": "q = (1/7, 1/7, 1/7)", "equivalent_wavevectors": 8, "frequency_cm-1": 101, "speed_km_per_s": 7.4, "lifetime_ps": 8.2, "percent_of_heat": 2.0}, {"branch": 1, "at": "q = (1/7, 0, 0)", "equivalent_wavevectors": 2, "frequency_cm-1": 21, "speed_km_per_s": 2.9, "lifetime_ps": 160, "percent_of_heat": 1.9}], "heat_capacity_weighted_anharmonic_linewidth_percent_of_frequency": 2.1, "cubic_forces_at_classical_thermal_displacements_percent_of_harmonic": 14, "four_phonon_percent_of_heat_carrying_phonons_scattering": 6, "tunnelling_percent_of_conductivity": 4}, "ground_state": {"method": "r²SCAN+U", "program": "dft", "energy_above_hull_meV_per_atom": 70, "magnetic_order": "antiferromagnetic"}, "notes_on_the_results": {"notes": ["The conductivity would be 6% higher without four-phonon scattering, and unchanged in the relaxation-time approximation.", "Our own correction for the longest sound waves, which phono3py's mesh samples poorly, gives 13% of the conductivity.", "The grains' walls are taken to scatter every phonon. The conductivity in grains includes 0.55 W/(m K) of tunnelling, which was calculated again with the walls' scattering added to the modes' widths. The values by axis within one grain include tunnelling.", "Tunnelling isn't calculated again for the mean values without four-phonon scattering and with one isotope of each element, but is held at 0.54 W/(m K).", "By the fitted force constants, the lowest optical mode at Γ is 138 cm⁻¹, moving the atoms mostly along a, with 54% of its kinetic energy on O (32% on O3 and 22% on O1) and 41% on Ga; and the lowest mode of the waves that double the cell, at the zone-boundary point q = (1, 0, 0), is 64 cm⁻¹, moving the atoms mostly along a, with 51% of its kinetic energy on Ga, 25% on Sb and 15% on Cr. A mode can be low because its atoms are heavy, so these shares needn't show which atom is held most loosely.", "A separate calculation of its harmonic spectrum, by frozen waves, found no imaginary mode at its own wavevectors.", "The remaining notes are on the crystal's structure and ground state.", "In our tests on oxides of tetravalent or pentavalent Cr, so narrow a gap in r²SCAN with a U was typically a quarter of HSE06's. So it may be several times too narrow, though the only one that we could set against measurement was too wide."]}, "run_times": {"this_property": ["Drawing of randomly displaced supercells: 2 s on 4 vCPUs (AMD EPYC).", "r²SCAN+U single point, 62 runs (spin-polarised): from 56 s (72 atoms, 24 k-points) to 12 min (120 atoms, 48 k-points) on 16 vCPUs (AMD EPYC), summing to 3.4 h.", "PBEsol+U single point, 4 runs (24 atoms, spin-polarised): from 9 s (18 k-points, light settings) to 22 s (36 k-points) on 4 vCPUs (AMD EPYC), summing to 56 s.", "PBEsol+U single point (24 atoms, 144 k-points, spin-polarised): 13 s on 16 vCPUs (AMD EPYC).", "PBEsol+U search for the lowest filling of the orbitals, 2 runs (24 atoms, 16 k-points, spin-polarised, light settings): 14 to 26 s each on 4 vCPUs (AMD EPYC).", "PBEsol+U relaxation (24 atoms, 100 k-points, spin-polarised, 6 steps): 15 s on 16 vCPUs (AMD EPYC).", "PBEsol+U single point with band energies, 3 runs (24 atoms, 144 k-points, spin-polarised): from 9 s (bands at 7 k-points) to 25 s (bands at 103 k-points) on 16 vCPUs (AMD EPYC), summing to 46 s.", "PBEsol+U DFPT permittivity and Born charges with their ground state (24 atoms, 144 k-points, further k-points of its own for the field's response, spin-polarised): 88 s on 16 vCPUs (AMD EPYC).", "phono3py and FourPhonon, phonon Boltzmann transport with three-phonon scattering and randomly sampled four-phonon processes, after a fit of force constants to given forces (12 atoms, 686 three-phonon q-points): 3.5 min on 16 vCPUs (AMD EPYC).", "Together these used 57 vCPU-hours."]}}